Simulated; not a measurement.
{"formula": "ZnTiWO6", "space_group": "P-31c", "property": "band gap under pressure", "method": {"name": "r²SCAN, from cells of slightly less and more volume with the shape and atoms relaxed, at 0 K", "program": "dft", "known_error": "In our tests of r²SCAN on nine mostly stiff crystals without moments, the gap's dE/d ln V was on average 1.0 eV from the measured one and its dE/dP 7 meV per GPa, though a soft crystal's error per GPa can be many times that."}, "notes": ["The slopes leave out spin–orbit coupling, which can change them.", "The remaining notes are on the crystal's structure and ground state.", "In a wide-gap oxide of Ti, V, Nb, Ta, Mo or W, the gap in r²SCAN is typically 0 to 15% below the measured edge of absorption, by our tests."], "caution": "Some of these results are doubtful; see the notes after them.", "values": {"gap_slope_with_pressure_meV_per_GPa": -3.6, "gap_slope_with_log_volume_eV": 0.53, "least_direct_gap_slope_with_log_volume_eV": 1.37, "hydrostatic_bulk_modulus_GPa": 146}, "structure": {"cell": {"a": 5.035, "c": 8.922}, "sites": [["Zn", "2b", 0, 0, 0], ["Ti", "2c", "1/3", "2/3", 0.25], ["W", "2d", "2/3", "1/3", 0.25], ["O", "12i", 0.0058, 0.3555, 0.6335]], "relaxed_in": "r²SCAN", "starting_structure": "a calculated one from the Alexandria database"}, "ground_state": {"method": "r²SCAN", "program": "dft", "energy_above_hull_meV_per_atom": 85, "band_gap_eV": 3.04, "band_gap_with_spin_orbit_eV": 3.02, "magnetic_order": "none"}, "notes_on_the_results": {"notes": ["With 2% less and more volume (steps of 0.02 in ln V), and the shape and atoms relaxed, the pressure changes by +3.08 and −2.77 GPa, which is a bulk modulus of 146 GPa. Each 1% of volume changes a by 0.20% and c by 0.60%.", "The r²SCAN gap changes by −13 meV when squeezed and by +8 meV when stretched, so dE/d ln V is 0.53 eV and dE/dP is −3.6 meV per GPa. The two sides differ, so that slope is rough.", "The least direct gap changes by −30 meV when squeezed and by +24 meV when stretched, so its dE/d ln V is 1.37 eV and its dE/dP is −9.3 meV per GPa.", "A slope of under 1 eV in the volume is within the method's error, so even its sign is unsure."]}, "run_times": {"this_property": ["r²SCAN relaxation in a fixed cell, 5 runs (18 atoms, 320 k-points): from 7 s (1 step) to 14 s (3 steps) on 16 vCPUs, summing to 50 s.", "r²SCAN single point with band energies, 3 runs (18 atoms, bands at 28 k-points): from 11 s (75 k-points) to 12 s (48 k-points) on 4 vCPUs (AMD EPYC), summing to 34 s.", "Together these used 16 vCPU-minutes."]}}